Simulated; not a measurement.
{"series": "Responses to fields and strains: GaN with n Sc on cation sites, in a cell of 48 formula units, as a film at -3% strain", "what_changes": "the number n", "about": "These values are gathered from the members' own records, and the series may have further members that aren't given here. A pair of members is compared in the methods that have both. The methods disagree on it if two put it in opposite orders, each by more than any stated margin, and it's otherwise too close to tell if one is within that margin. Signs are counted likewise. A percentage is null where the mean size is within the margin. Agreement between methods doesn't show that they're right.", "quantities": [{"quantity": "the wurtzite phase's static permittivity along c", "methods_and_checks": ["DFT, for one domain at 0 K, from structures that the learned potential PET-MAD proposed. Each functional has its own relaxations. Against measurements, the static permittivity of stress-free cells in r²SCAN+rVV10 had errors of +0 to +1% (2 values) in GaN."], "members": [{"member": "n = 0 (Ga48N48)", "r²SCAN+rVV10": 10.19, "r²SCAN": 10.28, "PBEsol": 10.79, "LDA": 10.33}, {"member": "n = 4 (Ga44Sc4N48)", "r²SCAN+rVV10": 10.54, "r²SCAN": 10.64, "PBEsol": 11.15, "LDA": 10.72}, {"member": "n = 8 (Ga40Sc8N48)", "r²SCAN+rVV10": 10.9, "r²SCAN": 11.0, "PBEsol": 11.52, "LDA": 11.12}, {"member": "n = 12 (Ga36Sc12N48)", "r²SCAN+rVV10": 11.34, "r²SCAN": 11.44, "PBEsol": 11.97, "LDA": 11.6}, {"member": "n = 16 (Ga32Sc16N48)", "r²SCAN+rVV10": 11.7, "r²SCAN": 11.79, "PBEsol": 12.35, "LDA": 12.0}, {"member": "n = 20 (Ga28Sc20N48)", "r²SCAN+rVV10": 12.04, "r²SCAN": 12.12, "PBEsol": 12.73, "LDA": 12.4}, {"member": "n = 24 (Ga24Sc24N48)", "r²SCAN+rVV10": 12.81, "r²SCAN": 12.79, "PBEsol": 13.51, "LDA": 13.35}], "agreement": {"margin": 0.05, "all methods": {"on_each_member's_sign": {"agree": 7, "disagree": 0}, "on_each_pair's_order": {"agree": 21, "disagree": 0}}, "r²SCAN against r²SCAN+rVV10": {"on_each_member's_sign": {"agree": 7, "disagree": 0}, "on_each_pair's_order": {"agree": 21, "disagree": 0}, "mean_difference": 0.0771, "mean_absolute_difference_as_percent_of_the_mean_size": 0.7, "mean_absolute_difference_in_changes_between_members_as_percent_of_their_mean_size": 3.5}, "PBEsol against r²SCAN+rVV10": {"on_each_member's_sign": {"agree": 7, "disagree": 0}, "on_each_pair's_order": {"agree": 21, "disagree": 0}, "mean_difference": 0.643, "mean_absolute_difference_as_percent_of_the_mean_size": 5.7, "mean_absolute_difference_in_changes_between_members_as_percent_of_their_mean_size": 4.2}, "LDA against r²SCAN+rVV10": {"on_each_member's_sign": {"agree": 7, "disagree": 0}, "on_each_pair's_order": {"agree": 21, "disagree": 0}, "mean_difference": 0.286, "mean_absolute_difference_as_percent_of_the_mean_size": 2.5, "mean_absolute_difference_in_changes_between_members_as_percent_of_their_mean_size": 14.1}}}, {"quantity": "the wurtzite phase's e33, in C/m²", "methods_and_checks": ["DFT, for one domain at 0 K, from structures that the learned potential PET-MAD proposed. Each functional has its own relaxations. This quantity wasn't checked against measurements in GaN."], "members": [{"member": "n = 0 (Ga48N48)", "r²SCAN+rVV10": 0.49, "r²SCAN": 0.43, "PBEsol": 0.46, "LDA": 0.53}, {"member": "n = 4 (Ga44Sc4N48)", "r²SCAN+rVV10": 0.51, "r²SCAN": 0.45, "PBEsol": 0.47, "LDA": 0.53}, {"member": "n = 8 (Ga40Sc8N48)", "r²SCAN+rVV10": 0.57, "r²SCAN": 0.51, "PBEsol": 0.52, "LDA": 0.59}, {"member": "n = 12 (Ga36Sc12N48)", "r²SCAN+rVV10": 0.72, "r²SCAN": 0.66, "PBEsol": 0.67, "LDA": 0.75}, {"member": "n = 16 (Ga32Sc16N48)", "r²SCAN+rVV10": 0.81, "r²SCAN": 0.73, "PBEsol": 0.76, "LDA": 0.84}, {"member": "n = 20 (Ga28Sc20N48)", "r²SCAN+rVV10": 0.92, "r²SCAN": 0.83, "PBEsol": 0.87, "LDA": 0.96}, {"member": "n = 24 (Ga24Sc24N48)", "r²SCAN+rVV10": 1.37, "r²SCAN": 1.22, "PBEsol": 1.33, "LDA": 1.54}], "agreement": {"margin": 0.015, "all methods": {"on_each_member's_sign": {"agree": 7, "disagree": 0}, "on_each_pair's_order": {"agree": 20, "disagree": 0, "too_close_to_tell": 1}}, "r²SCAN against r²SCAN+rVV10": {"on_each_member's_sign": {"agree": 7, "disagree": 0}, "on_each_pair's_order": {"agree": 21, "disagree": 0}, "mean_difference": -0.08, "mean_absolute_difference_as_percent_of_the_mean_size": 10.4, "mean_absolute_difference_in_changes_between_members_as_percent_of_their_mean_size": 9.5}, "PBEsol against r²SCAN+rVV10": {"on_each_member's_sign": {"agree": 7, "disagree": 0}, "on_each_pair's_order": {"agree": 20, "disagree": 0, "too_close_to_tell": 1}, "mean_difference": -0.0443, "mean_absolute_difference_as_percent_of_the_mean_size": 5.8, "mean_absolute_difference_in_changes_between_members_as_percent_of_their_mean_size": 2.4}, "LDA against r²SCAN+rVV10": {"on_each_member's_sign": {"agree": 7, "disagree": 0}, "on_each_pair's_order": {"agree": 20, "disagree": 0, "too_close_to_tell": 1}, "mean_difference": 0.05, "mean_absolute_difference_as_percent_of_the_mean_size": 6.5, "mean_absolute_difference_in_changes_between_members_as_percent_of_their_mean_size": 13.5}}}, {"quantity": "the wurtzite phase's d33 with its plane clamped, in pm/V", "methods_and_checks": ["DFT, for one domain at 0 K, from structures that the learned potential PET-MAD proposed. Each functional has its own relaxations. This quantity wasn't checked against measurements in GaN."], "members": [{"member": "n = 0 (Ga48N48)", "r²SCAN+rVV10": 1.04, "r²SCAN": 0.93, "PBEsol": 1.02, "LDA": 1.1}, {"member": "n = 4 (Ga44Sc4N48)", "r²SCAN+rVV10": 1.2, "r²SCAN": 1.07, "PBEsol": 1.16, "LDA": 1.24}, {"member": "n = 8 (Ga40Sc8N48)", "r²SCAN+rVV10": 1.49, "r²SCAN": 1.35, "PBEsol": 1.44, "LDA": 1.52}, {"member": "n = 12 (Ga36Sc12N48)", "r²SCAN+rVV10": 2.12, "r²SCAN": 1.93, "PBEsol": 2.06, "LDA": 2.17}, {"member": "n = 16 (Ga32Sc16N48)", "r²SCAN+rVV10": 2.6, "r²SCAN": 2.36, "PBEsol": 2.56, "LDA": 2.68}, {"member": "n = 20 (Ga28Sc20N48)", "r²SCAN+rVV10": 3.23, "r²SCAN": 2.91, "PBEsol": 3.22, "LDA": 3.4}, {"member": "n = 24 (Ga24Sc24N48)", "r²SCAN+rVV10": 5.9, "r²SCAN": 5.09, "PBEsol": 5.94, "LDA": 6.85}], "agreement": {"margin": 0.05, "all methods": {"on_each_member's_sign": {"agree": 7, "disagree": 0}, "on_each_pair's_order": {"agree": 21, "disagree": 0}}, "r²SCAN against r²SCAN+rVV10": {"on_each_member's_sign": {"agree": 7, "disagree": 0}, "on_each_pair's_order": {"agree": 21, "disagree": 0}, "mean_difference": -0.277, "mean_absolute_difference_as_percent_of_the_mean_size": 11.0, "mean_absolute_difference_in_changes_between_members_as_percent_of_their_mean_size": 13.1}, "PBEsol against r²SCAN+rVV10": {"on_each_member's_sign": {"agree": 7, "disagree": 0}, "on_each_pair's_order": {"agree": 21, "disagree": 0}, "mean_difference": -0.0257, "mean_absolute_difference_as_percent_of_the_mean_size": 1.5, "mean_absolute_difference_in_changes_between_members_as_percent_of_their_mean_size": 2.0}, "LDA against r²SCAN+rVV10": {"on_each_member's_sign": {"agree": 7, "disagree": 0}, "on_each_pair's_order": {"agree": 21, "disagree": 0}, "mean_difference": 0.197, "mean_absolute_difference_as_percent_of_the_mean_size": 7.8, "mean_absolute_difference_in_changes_between_members_as_percent_of_their_mean_size": 15.4}}}, {"quantity": "the wurtzite phase's thickness coupling kt², in %", "methods_and_checks": ["DFT, for one domain at 0 K, from structures that the learned potential PET-MAD proposed. Each functional has its own relaxations. This quantity wasn't checked against measurements in GaN."], "members": [{"member": "n = 0 (Ga48N48)", "r²SCAN+rVV10": 0.6, "r²SCAN": 0.4, "PBEsol": 0.5, "LDA": 0.6}, {"member": "n = 4 (Ga44Sc4N48)", "r²SCAN+rVV10": 0.6, "r²SCAN": 0.5, "PBEsol": 0.5, "LDA": 0.7}, {"member": "n = 8 (Ga40Sc8N48)", "r²SCAN+rVV10": 0.9, "r²SCAN": 0.7, "PBEsol": 0.7, "LDA": 0.9}, {"member": "n = 12 (Ga36Sc12N48)", "r²SCAN+rVV10": 1.5, "r²SCAN": 1.2, "PBEsol": 1.3, "LDA": 1.5}, {"member": "n = 16 (Ga32Sc16N48)", "r²SCAN+rVV10": 2.0, "r²SCAN": 1.6, "PBEsol": 1.7, "LDA": 2.1}, {"member": "n = 20 (Ga28Sc20N48)", "r²SCAN+rVV10": 2.7, "r²SCAN": 2.2, "PBEsol": 2.4, "LDA": 2.9}, {"member": "n = 24 (Ga24Sc24N48)", "r²SCAN+rVV10": 6.7, "r²SCAN": 5.2, "PBEsol": 6.2, "LDA": 8.2}], "agreement": {"margin": 0.15, "all methods": {"on_each_member's_sign": {"agree": 7, "disagree": 0}, "on_each_pair's_order": {"agree": 20, "disagree": 0, "too_close_to_tell": 1}}, "r²SCAN against r²SCAN+rVV10": {"on_each_member's_sign": {"agree": 7, "disagree": 0}, "on_each_pair's_order": {"agree": 20, "disagree": 0, "too_close_to_tell": 1}, "mean_difference": -0.457, "mean_absolute_difference_as_percent_of_the_mean_size": 21.3, "mean_absolute_difference_in_changes_between_members_as_percent_of_their_mean_size": 21.2}, "PBEsol against r²SCAN+rVV10": {"on_each_member's_sign": {"agree": 7, "disagree": 0}, "on_each_pair's_order": {"agree": 20, "disagree": 0, "too_close_to_tell": 1}, "mean_difference": -0.243, "mean_absolute_difference_as_percent_of_the_mean_size": 11.3, "mean_absolute_difference_in_changes_between_members_as_percent_of_their_mean_size": 7.2}, "LDA against r²SCAN+rVV10": {"on_each_member's_sign": {"agree": 7, "disagree": 0}, "on_each_pair's_order": {"agree": 20, "disagree": 0, "too_close_to_tell": 1}, "mean_difference": 0.271, "mean_absolute_difference_as_percent_of_the_mean_size": 12.7, "mean_absolute_difference_in_changes_between_members_as_percent_of_their_mean_size": 21.2}}}, {"quantity": "the wurtzite phase's C33, in GPa", "methods_and_checks": ["DFT, for one domain at 0 K, from structures that the learned potential PET-MAD proposed. Each functional has its own relaxations. Against measurements, the stiffness of stress-free cells in r²SCAN+rVV10 had errors of −2 to +5% (5 values) in GaN."], "members": [{"member": "n = 0 (Ga48N48)", "r²SCAN+rVV10": 474.0, "r²SCAN": 467.0, "PBEsol": 448.0, "LDA": 480.0}, {"member": "n = 4 (Ga44Sc4N48)", "r²SCAN+rVV10": 424.0, "r²SCAN": 419.0, "PBEsol": 402.0, "LDA": 429.0}, {"member": "n = 8 (Ga40Sc8N48)", "r²SCAN+rVV10": 382.0, "r²SCAN": 378.0, "PBEsol": 363.0, "LDA": 386.0}, {"member": "n = 12 (Ga36Sc12N48)", "r²SCAN+rVV10": 342.0, "r²SCAN": 339.0, "PBEsol": 325.0, "LDA": 345.0}, {"member": "n = 16 (Ga32Sc16N48)", "r²SCAN+rVV10": 311.0, "r²SCAN": 310.0, "PBEsol": 296.0, "LDA": 313.0}, {"member": "n = 20 (Ga28Sc20N48)", "r²SCAN+rVV10": 284.0, "r²SCAN": 284.0, "PBEsol": 271.0, "LDA": 284.0}, {"member": "n = 24 (Ga24Sc24N48)", "r²SCAN+rVV10": 233.0, "r²SCAN": 239.0, "PBEsol": 223.0, "LDA": 224.0}], "agreement": {"margin": 1.5, "all methods": {"on_each_member's_sign": {"agree": 7, "disagree": 0}, "on_each_pair's_order": {"agree": 21, "disagree": 0}}, "r²SCAN against r²SCAN+rVV10": {"on_each_member's_sign": {"agree": 7, "disagree": 0}, "on_each_pair's_order": {"agree": 21, "disagree": 0}, "mean_difference": -2.0, "mean_absolute_difference_as_percent_of_the_mean_size": 1.1, "mean_absolute_difference_in_changes_between_members_as_percent_of_their_mean_size": 4.8}, "PBEsol against r²SCAN+rVV10": {"on_each_member's_sign": {"agree": 7, "disagree": 0}, "on_each_pair's_order": {"agree": 21, "disagree": 0}, "mean_difference": -17.4, "mean_absolute_difference_as_percent_of_the_mean_size": 5.0, "mean_absolute_difference_in_changes_between_members_as_percent_of_their_mean_size": 6.5}, "LDA against r²SCAN+rVV10": {"on_each_member's_sign": {"agree": 7, "disagree": 0}, "on_each_pair's_order": {"agree": 21, "disagree": 0}, "mean_difference": 1.57, "mean_absolute_difference_as_percent_of_the_mean_size": 1.2, "mean_absolute_difference_in_changes_between_members_as_percent_of_their_mean_size": 5.3}}}]}